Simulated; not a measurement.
{"formula": "TlPbFeF6", "space_group": "P3", "property": "Bader charges", "method": {"name": "r²SCAN+U (U = 2.5 eV on Fe), with Bader's analysis of the density", "program": "our DFT code", "known_error": "In our tests on over 100 crystals, our DFT code's and VASP's mean charges of an element differed by 0.01 e in the median, and by about 0.3 e at most, in perchlorates, where our DFT code's match a calculation with all the electrons."}, "notes": ["A Bader charge is not an oxidation state: in a salt it's usually smaller, and in an alloy it also counts how the atoms share the space.", "Our own script averages the atoms' charges, and gives any maximum of the density on a bond between two like atoms of a non-metal or metalloid to those atoms.", "The values leave out spin–orbit coupling.", "The remaining notes are on the crystal's structure and ground state.", "In our tests on five chlorides and bromides, the gap in r²SCAN with a U was up to 1.5 eV too narrow. We have tested no fluoride, whose gap may be several eV too narrow.", "r²SCAN+U can choose the wrong magnetic order, or give one to a crystal that really has none."], "values": {"mean_charges_e": {"Tl": 0.91, "Pb": 1.61, "Fe": 2.11, "F": -0.77}, "mean_basin_volumes_Å3": {"Tl": 26.3, "Pb": 22.6, "Fe": 7.3, "F": 14.3}}, "structure": {"cell": {"a": 5.814, "c": 4.858}, "sites": [["Tl", "1a", 0, 0, 0], ["Pb", "1b", "1/3", "2/3", 0.4955], ["Fe", "1c", "2/3", "1/3", 0.6406], ["F", "3d", 0.3533, 0.2326, 0.4211], ["F", "3d", 0.4686, 0.0013, 0.8486]], "relaxed_in": "r²SCAN+U (U = 2.5 eV on Fe)", "starting_structure": "a calculated one from the Alexandria database"}, "ground_state": {"method": "r²SCAN+U", "program": "our DFT code", "energy_above_hull_meV_per_atom": 31, "magnetic_order": "antiferromagnetic"}, "run_times": {"this_property": ["Our DFT code, r²SCAN+U single point with Bader charges (18 atoms, 192 k-points, spin-polarised): 3.9 min on 16 vCPUs (Intel Xeon)."]}}